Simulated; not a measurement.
{"formula": "KF", "space_group": "Fm-3m", "property": "the elastic constants, and the bulk, shear and Young's moduli", "method": {"name": "small strains, starting from the crystal as relaxed in r²SCAN+D3", "program": "our DFT code", "run_in": "r²SCAN+D3", "as_run": ["Our DFT code strained the relaxed crystal, in r²SCAN+D3."], "in_general": "The cell is strained slightly along each independent direction, its atoms are relaxed, and the elastic constants are read from the stresses, in the ground state's own method and magnetic order. The moduli are Hill's means for a dense polycrystal at 0 K. They say how a perfect crystal gives at first, and nothing of when it yields or breaks. Our DFT code, VASP or ABINIT gives the forces and stresses, and our own scripts fit the constants to them. Outside our DFT code they also relax the atoms, and they correct VASP's stress for its cutoff."}, "notes": ["Our DFT code strained the relaxed crystal, in r²SCAN+D3."], "structure": {"cell": {"a": 5.284}, "sites": [["K", "4a", 0, 0, 0], ["F", "4b", 0.5, 0.5, 0.5]], "relaxed_in": "r²SCAN+D3", "starting_structure": "a measured one from the Crystallography Open Database"}, "values": {"bulk_modulus_in_GPa": 38, "shear_modulus_in_GPa": 19, "Young's_modulus_in_GPa": 48}, "notes_on_the_results": {"notes": ["Elastic constants in GPa (atoms relaxed under strains of about 1%): C₁₁ = 84.4, C₁₂ = 14.1, C₄₄ = 12.0.", "A polycrystal, by Hill's mean: bulk modulus 37.5 GPa, shear modulus 18.7 GPa, Young's modulus 48.2 GPa, Poisson's ratio 0.29."]}, "run_times": {"this_calculation": ["Our DFT code, r²SCAN+D3 relaxation in a fixed cell for the elastic constants, 2 runs (2 atoms, 8×8×8 k-mesh, 1 step): 2 s each on 4 vCPUs (Intel Xeon)."]}}